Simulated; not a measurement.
{"title": "The residual resistivity of Cu (fcc) with Ta on sites of Cu, 5.8 for each 100 of all its sites", "composition, at.%": {"Cu": 94.2, "Ta": 5.8}, "the perfect crystal": "Cu (fcc), Fm-3m (225)", "series": ["The residual resistivity of Cu (fcc) with Ta on sites of Cu", "The residual resistivity of Cu (fcc) with defects, about 6 for each 100 of all the crystal's sites", "The residual resistivity of metals with Ta on sites of the host, about 6 for each 100 of all the crystal's sites"], "method": "The Kubo–Greenwood formula, summed by our own script on the levels and velocities of plane-wave PAW DFT in VASP 6.6.1, in r²SCAN, PBEsol and LDA, all on structures that PBEsol relaxed at 400 eV on 2×2×2 k-points. Each method has one self-consistent run on each cell, on 8 other inequivalent k-points, at 400 eV, with a Gaussian smearing of 0.1 eV and the PBE PAW datasets Cu and Ta. The runs have no spin, and no moments were tried. A periodic cell conducts perfectly by itself, so each one's conductivity, as a mean over directions, was summed with an added scattering rate η of 0.1 to 0.5 eV (a Lorentzian's half width), and fitted to 1/(ρ + aη) + cη. The result is the cells' mean ρ, and the extrapolation is our own. The atoms are at rest, so it leaves out phonons, as well as grain boundaries, surfaces, spin–orbit coupling and localisation beyond the cell.", "structures found by": "Three supercells of different shapes each had 208 Cu sites. In each, 12 random Cu atoms were replaced by Ta. Each cell was shaken and relaxed on the learned potential PET-MAD, and PBEsol then relaxed its atoms and its cell. The disorder is frozen in, and wasn't annealed. We didn't calculate whether the crystal would hold so much, or would hold it in this form, so a real film may instead have other defects, clusters or a second phase.", "our tests": "We compared about 680 of our results with about 3 defects for each 100 sites, in PBEsol, with the dilute limit by another method and program, which they needn't match exactly. In hosts with ample carriers, about 530 defects with no spin gave a median of 0.99 times that limit, with four fifths between 0.78 and 1.22 times, and all between 0.3 and 2.5. Another 70 weak scatterers, whose limit is under 5 µΩ·cm, gave 0.8 to 2.3 times, and 34 that were run with spin 0.2 to 1.9. In semimetals and other hosts with few carriers, 46 gave 0.1 to 3.3 times. That leaves out the cases that we call unresolved and ten whose guests lay in another place, and no larger amount was compared. The functionals share these errors, so their spread is no bound on them.", "lab check": "This method narrowly passed its lab check on crystals. r²SCAN (or PBEsol, for three with moments) was off by a factor of 1.32 on average, where our limit for passing is 1.35, against the measured residual resistivities of 21 crystals with 2 to 26% of vacancies or solutes. It gave 0.6 to 1.3 times the measured value, but 3.5 times for one nitride whose perfect crystal is unstable. It put in the right order all ten pairs that differ only in amount, and whose measured values differ by over 20%. None had interstitials or exchanged atoms, and none was of NiAl, TiN, Ru, Mo, Rh or Ir.", "results": {"r²SCAN": {"the residual resistivity, in µΩ·cm": 85.2, "the same from each cell alone, µΩ·cm": [97.9, 81.1, 76.7], "the same from η of 0.2 to 0.6 eV, µΩ·cm": 85.9, "the same for the perfect crystal, which should give zero, µΩ·cm": 0.0, "states at the Fermi level, per eV and atom": 0.37, "the perfect crystal's states there": 0.29}, "PBEsol": {"the residual resistivity, in µΩ·cm": 85.0, "the same from each cell alone, µΩ·cm": [97.4, 81.5, 76.0], "the same from η of 0.2 to 0.6 eV, µΩ·cm": 85.5, "the same for the perfect crystal, which should give zero, µΩ·cm": 0.0, "states at the Fermi level, per eV and atom": 0.39, "the perfect crystal's states there": 0.31}, "LDA": {"the residual resistivity, in µΩ·cm": 85.0, "the same from each cell alone, µΩ·cm": [97.5, 81.0, 76.3], "the same from η of 0.2 to 0.6 eV, µΩ·cm": 85.6, "the same for the perfect crystal, which should give zero, µΩ·cm": 0.0, "states at the Fermi level, per eV and atom": 0.39, "the perfect crystal's states there": 0.31}}, "the methods' range, as % of their mean": 0, "the resistivity over the number of defects for each 100 of all the sites, µΩ·cm": {"r²SCAN": 15, "PBEsol": 15, "LDA": 15}, "each element's rough share of the states at the Fermi level within the atoms' spheres, in r²SCAN, %": {"Cu": 76, "Ta": 24}, "the relaxed cells, in PBEsol": {"density, g/cm³": 9.96, "the perfect crystal's density, g/cm³": 9.37, "swelling over the perfect crystal with as many sites, % by volume (unsure by 0.5 points or more)": 4.0, "the largest principal strain of any cell against the perfect crystal, at equal volumes, % (unsure by up to 2 points)": 0.4, "rms move of the atoms from their sites, Å": 0.07, "shortest and typical distance from an atom of the first element to the nearest of the second, Å": {"Ta–Ta": [2.6, 3.25], "Ta–Cu": [2.54, 2.56], "Cu–Cu": [2.45, 2.5]}}, "the first cell": {"vectors, Å": [[3.612, -9.011, 9.003], [3.634, -7.196, -10.8], [12.662, 5.396, -0.018]], "atoms, Å": [["Cu", 16.29, -3.6, -8.99], ["Cu", 16.3, -5.4, -7.24], ["Cu", 16.31, -7.18, -5.46], ["Cu", 14.55, -10.82, -3.62], ["Cu", 16.33, -8.96, -3.67], ["Cu", 18.11, -7.19, -3.67], ["Cu", 14.52, -12.66, -1.84], ["Cu", 18.16, -8.96, -1.83], ["Cu", 10.92, -5.42, -9.02], ["Cu", 12.68, -3.64, -9.0], ["Cu", 14.52, -1.83, -8.96], ["Cu", 9.01, -8.95, -7.27], ["Cu", 10.91, -7.22, -7.23], ["Cu", 12.7, -5.46, -7.2], ["Cu", 14.45, -3.65, -7.23], ["Cu", 9.04, -10.8, -5.37], ["Cu", 10.84, -8.96, -5.33], ["Cu", 12.68, -7.22, -5.38], ["Cu", 14.48, -5.42, -5.43], ["Cu", 16.27, -3.64, -5.46], ["Cu", 9.02, -12.66, -3.61], ["Cu", 10.82, -10.83, -3.54], ["Cu", 12.67, -8.96, -3.56], ["Cu", 14.48, -7.2, -3.61], ["Cu", 16.28, -5.45, -3.64], ["Cu", 8.98, -14.46, -1.82], ["Cu", 10.83, -12.7, -1.86], ["Cu", 12.72, -10.82, -1.88], ["Cu", 14.5, -8.98, -1.85], ["Cu", 16.35, -7.2, -1.85], ["Cu", 14.47, -10.79, -0.06], ["Cu", 16.37, -9.0, 0.03], ["Cu", 18.12, -7.2, 0.02], ["Cu", 5.37, -7.2, -9.02], ["Cu", 7.21, -5.43, -9.1], ["Cu", 9.12, -3.65, -9.12], ["Cu", 5.43, -8.98, -7.19], ["Cu", 7.2, -7.12, -7.27], ["Cu", 9.11, -5.38, -7.28], ["Cu", 10.92, -3.64, -7.21], ["Cu", 12.65, -1.82, -7.24], ["Cu", 14.5, 0.0, -7.16], ["Cu", 5.45, -10.85, -5.49], ["Cu", 7.25, -9.03, -5.47], ["Cu", 10.93, -5.39, -5.42], ["Cu", 12.71, -3.62, -5.42], ["Cu", 14.47, -1.83, -5.45], ["Cu", 7.24, -10.87, -3.65], ["Cu", 8.99, -8.99, -3.57], ["Cu", 10.87, -7.13, -3.59], ["Cu", 12.7, -5.39, -3.61], ["Cu", 14.51, -3.61, -3.65], ["Cu", 7.22, -12.61, -1.83], ["Cu", 8.94, -10.82, -1.86], ["Cu", 10.83, -8.93, -1.88], ["Cu", 12.67, -7.14, -1.82], ["Cu", 14.51, -5.36, -1.85], ["Cu", 16.29, -3.63, -1.79], ["Cu", 7.18, -14.43, 0.0], ["Cu", 8.94, -12.68, -0.07], ["Cu", 12.67, -8.97, -0.07], ["Cu", 16.36, -5.36, -0.01], ["Cu", 14.53, -8.98, 1.82], ["Cu", 16.36, -7.16, 1.84], ["Cu", 3.6, -7.24, -7.17], ["Cu", 5.31, -5.45, -7.24], ["Cu", 5.44, -7.19, -5.42], ["Cu", 7.14, -5.42, -5.33], ["Cu", 9.1, -3.69, -5.35], ["Cu", 10.96, -1.84, -5.37], ["Cu", 12.66, 0.01, -5.44], ["Cu", 7.22, -7.16, -3.52], ["Cu", 9.04, -5.37, -3.52], ["Cu", 10.89, -3.65, -3.58], ["Cu", 12.68, -1.88, -3.59], ["Cu", 5.47, -10.84, -1.76], ["Cu", 7.25, -9.01, -1.76], ["Cu", 9.04, -7.17, -1.79], ["Cu", 10.88, -5.41, -1.78], ["Cu", 12.67, -3.64, -1.8], ["Cu", 14.48, -1.9, -1.8], ["Cu", 7.27, -10.81, 0.03], ["Cu", 9.0, -8.93, -0.01], ["Cu", 10.86, -7.22, -0.01], ["Cu", 12.64, -5.39, 0.02], ["Cu", 14.47, -3.65, 0.02], ["Cu", 7.25, -12.59, 1.81], ["Cu", 8.98, -10.74, 1.86], ["Cu", 10.8, -8.96, 1.85], ["Cu", 12.65, -7.23, 1.82], ["Cu", 14.48, -5.36, 1.84], ["Cu", 16.3, -3.62, 1.8], ["Cu", 12.69, -8.95, 3.66], ["Cu", 14.49, -7.18, 3.57], ["Cu", 16.3, -5.38, 3.59], ["Cu", 3.64, -5.4, -5.4], ["Cu", 5.33, -3.58, -5.32], ["Cu", 7.19, -1.76, -5.32], ["Cu", 3.62, -7.22, -3.62], ["Cu", 5.39, -5.41, -3.57], ["Cu", 7.21, -3.62, -3.62], ["Cu", 9.1, -1.81, -3.66], ["Cu", 10.91, -0.01, -3.63], ["Cu", 12.64, 1.86, -3.65], ["Cu", 5.42, -7.19, -1.76], ["Cu", 7.21, -5.35, -1.77], ["Cu", 9.08, -3.61, -1.77], ["Cu", 10.85, -1.84, -1.82], ["Cu", 12.59, -0.02, -1.8], ["Cu", 5.48, -9.0, 0.0], ["Cu", 7.21, -7.17, -0.03], ["Cu", 9.05, -5.42, 0.01], ["Cu", 10.84, -3.62, -0.01], ["Cu", 12.63, -1.87, 0.01], ["Cu", 5.47, -10.76, 1.79], ["Cu", 7.23, -8.95, 1.8], ["Cu", 9.03, -7.2, 1.78], ["Cu", 10.86, -5.43, 1.78], ["Cu", 12.65, -3.63, 1.81], ["Cu", 14.46, -1.88, 1.81], ["Cu", 7.2, -10.76, 3.61], ["Cu", 9.01, -8.95, 3.63], ["Cu", 10.86, -7.2, 3.61], ["Cu", 12.66, -5.43, 3.6], ["Cu", 14.45, -3.62, 3.62], ["Cu", 12.73, -7.22, 5.4], ["Cu", 14.46, -5.4, 5.37], ["Cu", 16.28, -3.62, 5.35], ["Cu", 5.47, -12.55, 3.6], ["Cu", 3.62, -3.55, -3.55], ["Cu", 5.38, -1.74, -3.6], ["Cu", 7.25, 0.07, -3.61], ["Cu", 3.66, -5.42, -1.78], ["Cu", 5.4, -3.59, -1.77], ["Cu", 9.13, 0.02, -1.83], ["Cu", 10.9, 1.81, -1.83], ["Cu", 12.65, 3.62, -1.83], ["Cu", 3.65, -7.27, 0.03], ["Cu", 5.4, -5.39, 0.02], ["Cu", 7.25, -3.62, 0.06], ["Cu", 9.1, -1.79, 0.03], ["Cu", 10.88, -0.01, 0.0], ["Cu", 12.65, 1.81, 0.02], ["Cu", 5.42, -7.22, 1.79], ["Cu", 7.21, -5.46, 1.77], ["Cu", 9.1, -3.62, 1.79], ["Cu", 10.89, -1.82, 1.81], ["Cu", 12.63, -0.01, 1.82], ["Cu", 5.43, -8.99, 3.59], ["Cu", 7.21, -7.2, 3.61], ["Cu", 9.08, -5.49, 3.56], ["Cu", 10.88, -3.63, 3.57], ["Cu", 12.66, -1.82, 3.6], ["Cu", 14.48, -0.04, 3.52], ["Cu", 5.42, -10.78, 5.4], ["Cu", 7.2, -8.99, 5.4], ["Cu", 9.03, -7.19, 5.42], ["Cu", 10.91, -5.48, 5.4], ["Cu", 12.64, -3.6, 5.37], ["Cu", 14.47, -1.79, 5.35], ["Cu", 10.89, -7.23, 7.19], ["Cu", 12.72, -5.45, 7.16], ["Cu", 14.51, -3.6, 7.1], ["Cu", 1.77, -3.52, -1.78], ["Cu", 3.61, -1.76, -1.8], ["Cu", 5.4, 0.04, -1.81], ["Cu", 3.6, -3.54, -0.01], ["Cu", 5.4, -1.75, 0.02], ["Cu", 7.28, 0.06, -0.01], ["Cu", 9.1, 1.8, -0.03], ["Cu", 10.89, 3.55, -0.01], ["Cu", 3.64, -5.42, 1.82], ["Cu", 5.37, -3.59, 1.74], ["Cu", 7.25, -1.74, 1.72], ["Cu", 9.1, 0.01, 1.77], ["Cu", 10.86, 1.79, 1.8], ["Cu", 3.6, -7.24, 3.59], ["Cu", 5.4, -5.47, 3.61], ["Cu", 9.11, -1.77, 3.56], ["Cu", 10.87, 0.0, 3.6], ["Cu", 5.38, -7.25, 5.4], ["Cu", 7.18, -5.49, 5.46], ["Cu", 10.89, -1.75, 5.39], ["Cu", 5.38, -9.02, 7.2], ["Cu", 7.18, -7.27, 7.21], ["Cu", 9.03, -5.5, 7.26], ["Cu", 1.77, -1.78, 0.02], ["Cu", 3.57, -0.03, -0.01], ["Cu", 5.43, 1.72, -0.01], ["Cu", 1.82, -3.57, 1.83], ["Cu", 3.57, -1.77, 1.81], ["Cu", 5.42, 0.02, 1.79], ["Cu", 3.65, -3.62, 3.57], ["Cu", 3.62, -5.43, 5.35], ["Cu", 3.6, -7.21, 7.17], ["Cu", 16.21, -3.63, 8.97], ["Ta", 16.38, -10.8, -1.83], ["Ta", 9.01, -7.14, -5.4], ["Ta", 10.78, -10.8, -0.09], ["Ta", 14.54, -7.16, 0.0], ["Ta", 12.7, -10.8, 1.85], ["Ta", 7.15, -3.68, -7.18], ["Ta", 5.46, -9.05, -3.62], ["Ta", 14.45, 0.02, -3.59], ["Ta", 14.47, -0.03, -0.02], ["Ta", 7.26, -1.79, -1.8], ["Ta", 7.2, -3.59, 3.58], ["Ta", 9.06, -3.65, 5.43]]}, "run_times": ["relaxations with the learned potential PET-MAD, and not DFT, 4 runs (208 atoms): 42 to 46 s each on 4 vCPUs (AMD EPYC).", "PBEsol relaxation, in VASP, 4 runs (208 atoms): 903 to 4,274 s each on 32 vCPUs (AMD EPYC, Intel Xeon).", "r²SCAN single point with optical matrix elements, in VASP, 6 runs (208 atoms): 2,275 to 4,808 s each on 32 vCPUs (AMD EPYC, Intel Xeon).", "PBEsol single point with optical matrix elements, in VASP, 6 runs (208 atoms): 2,152 to 4,638 s each on 32 vCPUs (AMD EPYC, Intel Xeon).", "LDA single point with optical matrix elements, in VASP, 6 runs (208 atoms): 2,284 to 4,676 s each on 32 vCPUs (AMD EPYC, Intel Xeon)."]}